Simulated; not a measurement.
{"formula": "La3ZnO", "space_group": "Cmcm", "property": "Bader charges", "method": {"name": "r²SCAN+rVV10, with Bader's analysis of the density", "program": "our DFT code", "known_error": "In our tests on over 100 crystals, our DFT code's and VASP's mean charges of an element differed by 0.01 e in the median, and by about 0.3 e at most, in perchlorates, where our DFT code's match a calculation with all the electrons."}, "notes": ["Sites are numbered by element in the order of the structure's list, and are given only where an element's atoms differ by 0.05 e or more.", "A Bader charge is not an oxidation state: in a salt it's usually smaller, and in an alloy it also counts how the atoms share the space.", "Our own script averages the atoms' charges, and gives any maximum of the density on a bond between two like atoms of a non-metal or metalloid to those atoms.", "Electrons between the atoms, as in an electride, count as an atom's unless the density has a maximum there."], "values": {"mean_charges_e": {"La": 0.98, "Zn": -1.49, "O": -1.45}, "charges_of_unlike_sites_e": {"La1": 0.93, "La2": 1.0}, "mean_basin_volumes_Å3": {"La": 26.8, "Zn": 30.4, "O": 13.1}}, "structure": {"cell": {"a": 3.852, "b": 12.726, "c": 10.093}, "sites": [["La", "4c", 0, 0.0537, 0.25], ["La", "8f", 0, 0.3721, 0.0505], ["Zn", "4c", 0, 0.7503, 0.25], ["O", "4a", 0, 0, 0]], "relaxed_in": "r²SCAN+rVV10", "starting_structure": "a calculated one from the Alexandria database"}, "ground_state": {"method": "r²SCAN+rVV10", "program": "our DFT code", "energy_above_hull_meV_per_atom": 37, "magnetic_order": "none"}, "notes_on_the_results": {"notes": ["The remaining notes are on the crystal's structure and ground state.", "Another structure of this formula, one from Alexandria in space group Imma, lies 23 meV per atom below the crystal."]}, "run_times": {"this_property": ["Our DFT code, r²SCAN+rVV10 single point with Bader charges (10 atoms, 432 k-points): 19 s on 16 vCPUs (AMD EPYC)."]}}